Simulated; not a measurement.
{"formula": "Rb6I5Cl", "space_group": "C2/m", "property": "orbital make-up of the electronic states", "method": {"name": "r²SCAN+rVV10, with Löwdin's projections of the states", "program": "our DFT code", "known_error": "In our tests on 61 crystals, our DFT code and VASP agreed within 0.05 eV on a centre and 1 point on a share nine times in ten, but another choice of orbitals often changes a share by 10 to 60% of itself, and typically moves a centre by 0.1 eV, or by 0.3 for an early metal's d and 0.7 for a metal's p."}, "notes": ["Our DFT code projects the states on free atoms' orbitals, made orthogonal by Löwdin's method, and our own script averages over energy, so counts and shares are approximate.", "A shell's centre is the mean energy of the middle 80% of its filled states, over all its element's atoms, and its marks are the means around their 10% and 90% points. Its count includes its share of the bonds, so a formally empty shell has one too.", "Energies are from the valence-band top, and states are counted down to −17 eV. A shell may have gaps between its marks, so its centre is a mean and needn't be a level. Weight in a distant band can pull a mark far out, and the centre too.", "The shares of the highest filled and the lowest empty state are means over any states that are degenerate with them. Those within 0.3 eV can differ, since a flatter band nearby can outweigh that state.", "These states are calculated without spin–orbit coupling, which would split I 5p and Rb 4p.", "The remaining notes are on the crystal's structure and ground state.", "The gap of a halide in r²SCAN+rVV10 is typically 25 to 35% too narrow, by our tests.", "With spin–orbit coupling a gap in r²SCAN+rVV10 is usually too narrow, so it needn't be nearer the real one than the gap without."], "caution": "Some of these results are doubtful; see the notes after them.", "values": {"filled_shells": {"Rb 4p": {"electrons_per_atom": 6.0, "centre_eV": -9.38, "lower_mark_eV": -9.5, "upper_mark_eV": -9.2}, "I 5p": {"electrons_per_atom": 5.7, "centre_eV": -0.46, "lower_mark_eV": -0.9, "upper_mark_eV": -0.2}, "Cl 3p": {"electrons_per_atom": 5.8, "centre_eV": -1.33, "lower_mark_eV": -1.4, "upper_mark_eV": -1.1}}, "shares_within_0.3_eV_of_the_valence_band_top_percent": {"I 5p": 98, "the rest": 2}, "shares_within_0.3_eV_of_the_conduction_band_bottom_percent": {"I 5p": 2, "the rest": 98}, "shares_of_the_highest_filled_state_percent": {"I 5p": 98, "Cl 3p": 1, "the rest": 1}, "shares_of_the_lowest_empty_state_percent": {"the rest": 100}}, "structure": {"cell": {"a": 8.802, "b": 15.229, "c": 8.788, "beta": 109.56}, "sites": [["Rb", "4i", 0.2672, 0, 0.7426], ["Rb", "8j", 0.2361, 0.3427, 0.7379], ["I", "2a", 0, 0, 0], ["I", "4g", 0, 0.3267, 0], ["I", "4h", 0, 0.1654, 0.5], ["Cl", "2d", 0, 0.5, 0.5]], "relaxed_in": "r²SCAN+rVV10", "starting_structure": "a calculated one from the Alexandria database"}, "ground_state": {"method": "r²SCAN+rVV10", "program": "our DFT code", "energy_above_hull_meV_per_atom": 12, "magnetic_order": "none"}, "notes_on_the_results": {"notes": ["The highest energy at which Rb 4p holds most of the states is −9.12 eV, and the next band begins 7.70 eV above that.", "The rest of the states lies in shells that aren't named, such as most elements' outer s, or in no orbital, as between the atoms. At the conduction-band bottom it is so large that the named shells are a poor description. Most metals' empty p shells aren't projected on, so their neighbours' counts and shares take in part of that weight."]}, "run_times": {"this_property": ["Our DFT code, r²SCAN+rVV10 single point with density of states (12 atoms, 48 k-points, 448-point k-mesh for the density of states): 82 s on 16 vCPUs (Intel Xeon)."]}}